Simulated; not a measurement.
{"formula": "AlTe", "space_group": "R-3m", "property": "relaxed structure and formation energy", "method": {"name": "r²SCAN+rVV10", "program": "dft", "known_error": "On layered crystals in our tests, it missed measured formation enthalpies by 0.08 eV per atom and volumes by 1.9% on average. Its competing phases and elements may have used any of our builds. Put on one zero, their energies agreed within 0.13 meV per atom in nine of ten, but about one magnetic run in fifty ended in another state."}, "notes": ["A learned potential took the relaxation's first steps, and DFT finished it. No distortion of lower symmetry was looked for, except any that an order of spins or orbitals brings, so the crystal may be unstable against one.", "The values with spin–orbit coupling rest on a further run, with no atom moved. All the others leave it out.", "The hull is built from a list of measured and predicted phases of these elements, in the same method. Most of those were relaxed by a learned potential and then loosely by DFT, which in a few left the potential's cell as it was.", "The formation energy is relative to fcc Al and trigonal Te.", "The gap in r²SCAN+rVV10 is typically 20 to 30% too narrow, by our tests."], "values": {"formation_energy_eV_per_atom": -0.438, "energy_above_hull_meV_per_atom": 4, "cohesive_energy_eV_per_atom": 3.56, "band_gap_eV": 1.23, "gap_is_direct": false, "least_direct_gap_eV": 2.01, "density_g_per_cm3": 4.09, "volume_Å3_per_atom": 31.37, "magnetic_order": "none", "formation_energy_with_spin_orbit_eV_per_atom": -0.429, "band_gap_with_spin_orbit_eV": 1.15, "least_direct_gap_with_spin_orbit_eV": 1.95, "dimensions_of_bonding": 2, "is_polar": false, "nearest_neighbours_Å": {"Al–Al": 2.55, "Al–Te": 2.68}, "neighbours": {"Al": "1 Al at 2.55 Å and 3 Te at 2.68 Å [AlTe₃, with angles of 100°]", "Te": "3 Al at 2.68 Å"}, "lowest_mixture_of_other_formulas": [{"formula": "Al7Te10", "space_group": "R32", "share_of_atoms": 0.85, "formation_energy_eV_per_atom": -0.52, "structure_is_from": "the Materials Project"}, {"formula": "Al", "share_of_atoms": 0.15}], "energy_above_that_mixture_meV_per_atom": 4}, "structure": {"cell": {"a": 4.095, "c": 25.921}, "sites": [["Al", "6c", 0, 0, 0.0492], ["Te", "6c", 0, 0, 0.2356]], "relaxed_in": "r²SCAN+rVV10", "before_relaxation": {"source": "a calculated one from the Alexandria database", "space_group": "C2/m", "cell": {"a": 7.162, "b": 4.135, "c": 9.613, "beta": 103.75}, "sites": [["Al", "4i", 0.0439, 0, 0.1371], ["Te", "4i", 0.246, 0, 0.7269]]}}, "notes_on_the_results": {"notes": ["The crystal's relaxation began in space group C2/m with 4 atoms in the primitive cell, and ended within 0.03 Å of the higher symmetry of space group R-3m.", "Through its 3 Te, Al shares corners with 6 Al (Al–Te–Al 100°).", "The strongest bonds, judged by their lengths, form layers, and the shortest contact between those is Te–Te at 4.29 Å.", "Another structure of this formula, one built by analogy with a form of GaTe, in space group C2/m, lies 1 meV per atom below the crystal, which counts as a tie, and has nearly the same volume.", "No moments survive from a start with parallel spins.", "The band gap is indirect, from the zone-boundary point k = (0, 0, 1.5) to the zone-boundary point k = (0, 0.5, 1). The least direct gap lies at the zone-boundary point k = (0, 0, 1.5). Here k is in the reciprocal axes of the conventional cell."]}, "run_times": {"relaxation_and_ground_state": ["The learned potential PET-MAD, first guess at the structure, which DFT may not use (4 atoms): 9 s on 4 vCPUs (AMD EPYC).", "r²SCAN+rVV10 single point, 2 runs (4 atoms): 7 s (50 k-points) and 11 s (72 k-points, spin-polarised) on 4 vCPUs (Intel Xeon).", "r²SCAN+rVV10 relaxation (4 atoms, 72 k-points, 7 steps): 17 s on 4 vCPUs (Intel Xeon).", "r²SCAN+rVV10 relaxation (4 atoms, 288 k-points, 5 steps): 9 s on 16 vCPUs (Intel Xeon).", "r²SCAN+rVV10 single point with band energies, 2 runs (4 atoms, 72 k-points): 9 s (bands at 32 k-points) and 15 s (bands at 132 k-points) on 4 vCPUs (Intel Xeon).", "r²SCAN+rVV10+SOC single point with band energies (4 atoms, 50 k-points, bands at 10 k-points): 11 s on 4 vCPUs (Intel Xeon).", "Together these used 7.7 vCPU-minutes."]}}